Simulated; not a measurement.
{"formula": "C20H28CuN10O8", "space_group": "P-1", "property": "orbital make-up of the electronic states", "method": {"name": "r²SCAN+rVV10, with Löwdin's projections of the states", "program": "our DFT code", "known_error": "In our tests on 61 crystals, our DFT code and VASP agreed within 0.05 eV on a centre and 1 point on a share nine times in ten, but another choice of orbitals often changes a share by 10 to 60% of itself, and typically moves a centre by 0.1 eV, or by 0.3 for an early metal's d and 0.7 for a metal's p."}, "notes": ["Our DFT code projects the states on free atoms' orbitals, made orthogonal by Löwdin's method, and our own script averages over energy, so counts and shares are approximate.", "A shell's centre is the mean energy of the middle 80% of its filled states, over all its element's atoms, and its marks are the means around their 10% and 90% points. Its count includes its share of the bonds, so a formally empty shell has one too.", "Energies are from the valence-band top, and states are counted down to −12 eV. A shell may have gaps between its marks, so its centre is a mean and needn't be a level. Weight in a distant band can pull a mark far out, and the centre too.", "The shares of the highest filled and the lowest empty state are means over any states that are degenerate with them. Those within 0.3 eV can differ, since a flatter band nearby can outweigh that state.", "The rest of the states lies in shells that aren't named, such as most elements' outer s, or in no orbital, as between the atoms. Most metals' empty p shells aren't projected on, so their neighbours' counts and shares take in part of that weight.", "The remaining notes are on the crystal's structure and ground state.", "Without a U, the gap in r²SCAN+rVV10 of a compound with moments on an open d shell can be several times too narrow.", "r²SCAN+rVV10 can choose the wrong magnetic order, or give one to a crystal that really has none."], "caution": "Some of these results are doubtful; see the notes after them.", "values": {"filled_shells": {"Cu 3d": {"electrons_per_atom": 9.3, "centre_eV": -2.12, "lower_mark_eV": -4.5, "upper_mark_eV": -0.7}, "C 2p": {"electrons_per_atom": 2.7, "centre_eV": -5.63, "lower_mark_eV": -9.7, "upper_mark_eV": -1.2}, "O 2p": {"electrons_per_atom": 4.5, "centre_eV": -3.49, "lower_mark_eV": -8.4, "upper_mark_eV": -0.7}, "N 2p": {"electrons_per_atom": 3.0, "centre_eV": -5.7, "lower_mark_eV": -10.0, "upper_mark_eV": -1.8}, "H 1s": {"electrons_per_atom": 0.7, "centre_eV": -6.32, "lower_mark_eV": -10.2, "upper_mark_eV": -3.2}}, "shares_within_0.3_eV_of_the_valence_band_top_percent": {"Cu 3d": 30, "N 2p": 29, "O 2p": 24, "C 2p": 4, "H 1s": 1, "the rest": 12}, "shares_within_0.3_eV_of_the_conduction_band_bottom_percent": {"Cu 3d": 58, "N 2p": 24, "C 2p": 2, "H 1s": 1, "the rest": 14}, "shares_of_the_highest_filled_state_percent": {"N 2p": 41, "Cu 3d": 35, "C 2p": 5, "H 1s": 2, "O 2p": 1, "the rest": 17}, "shares_of_the_lowest_empty_state_percent": {"Cu 3d": 58, "N 2p": 24, "C 2p": 2, "H 1s": 1, "the rest": 14}, "other_spins_edge_below_the_valence_band_top_eV": 0.29, "other_spins_edge_above_the_conduction_band_bottom_eV": 1.57, "top_and_bottom_have_opposite_spins": true}, "structure": {"cell": {"a": 8.407, "b": 8.717, "c": 10.203, "alpha": 83.81, "beta": 66.08, "gamma": 61.66}, "sites": [["Cu", "1a", 0, 0, 0], ["C", "2i", 0.0623, 0.0424, 0.691], ["C", "2i", 0.1083, 0.1399, 0.5823], ["C", "2i", 0.1087, 0.2286, 0.7766], ["C", "2i", 0.2062, 0.3762, 0.5539], ["C", "2i", 0.2809, 0.6192, 0.9046], ["C", "2i", 0.4182, 0.3163, 0.5287], ["C", "2i", 0.4011, 0.7353, 0.3276], ["C", "2i", 0.4385, 0.7706, 0.8524], ["C", "2i", 0.4225, 0.402, 0.1825], ["C", "2i", 0.4401, 0.6843, 0.1764], ["O", "2i", 0.1109, 0.3713, 0.085], ["O", "2i", 0.1439, 0.2208, 0.265], ["O", "2i", 0.1985, 0.0936, 0.0678], ["O", "2i", 0.4136, 0.3488, 0.6633], ["N", "2i", 0.062, 0.0999, 0.8115], ["N", "2i", 0.1369, 0.2571, 0.638], ["N", "2i", 0.1511, 0.2289, 0.1389], ["N", "2i", 0.254, 0.7817, 0.9079], ["N", "2i", 0.4752, 0.5044, 0.8511], ["H", "2i", 0.0242, 0.9401, 0.6924], ["H", "2i", 0.1217, 0.1395, 0.4727], ["H", "2i", 0.1235, 0.301, 0.8463], ["H", "2i", 0.1109, 0.5078, 0.6118], ["H", "2i", 0.1675, 0.5801, 0.9378], ["H", "2i", 0.1941, 0.3764, 0.4516], ["H", "2i", 0.2639, 0.4648, 0.2203], ["H", "2i", 0.3046, 0.7493, 0.1587], ["H", "2i", 0.2975, 0.6951, 0.4091], ["H", "2i", 0.3354, 0.8783, 0.344], ["H", "2i", 0.4574, 0.8854, 0.8468], ["H", "2i", 0.4541, 0.2769, 0.9011], ["H", "2i", 0.4794, 0.3891, 0.447], ["H", "2i", 0.5106, 0.1763, 0.4892]], "relaxed_in": "r²SCAN+rVV10", "starting_structure": "a measured one from the Crystallography Open Database"}, "ground_state": {"method": "r²SCAN+rVV10", "program": "our DFT code", "energy_above_hull_meV_per_atom": 336, "magnetic_order": "ferromagnetic", "kind_of_order_is_decided_in_this_method": false}, "notes_on_the_results": {"notes": ["What a shell has below the lowest energy that is counted, as in the 2s bands of N, O and F, is left out, so its count can be short. That limit may run through a band here, so the marks and centres of N 2p and H 1s may depend on it.", "The remaining notes are on the crystal's structure and ground state.", "Its volume ends 6% smaller than in the measured structure from which it began. The calculation leaves out thermal and zero-point expansion.", "The magnetic order is undecided, since the lowest states are too close to rank with confidence. The spins lie 8.4 Å or more apart and hardly couple, so they would be paramagnetic at all but the lowest temperatures."]}, "run_times": {"this_property": ["Our DFT code, r²SCAN+rVV10 single point with density of states (67 atoms, 48 k-points, 384-point k-mesh for the density of states, spin-polarised): 6.7 min on 16 vCPUs (AMD EPYC)."]}}